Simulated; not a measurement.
{"formula": "ZrTi2Al2", "space_group": "P4/mbm", "property": "electric field gradients and quadrupole couplings", "method": {"name": "r²SCAN", "program": "dft", "known_error": "In our tests on 74 crystals, none a known magnet or with a U, 83 quadrupole couplings lay typically 10% from the measured ones, but small ones can be far off, and in four salts with nearly degenerate d orbitals Fe's Mössbauer splittings were mostly 1.6 to 3 times too large."}, "notes": ["The gradients are for atoms at rest. Vzz is the tensor's principal value of largest size. A coupling is the size of eQVzz/h, for the isotope's tabulated quadrupole moment Q (Stone, IAEA, INDC(NDS)-0833, 2021).", "The gradients are those of the magnetic state, whose order, uneven filling of the orbitals or slight distortion can give a site a gradient or an asymmetry that the structure's symmetry forbids. Where it makes a site's atoms differ, the largest is given. An NQR line leaves out the hyperfine field of that order, which would split it.", "The remaining notes are on the crystal's structure and ground state.", "r²SCAN can give a metal moments that are too large, or that the real one lacks, and can choose the wrong order."], "caution": "Some of these results are doubtful; see the notes after them.", "values": {"sites": {"Zr": {"Vzz_1e21_V_per_m2": 5.67, "asymmetry": 0.0, "isotope": "91Zr", "quadrupole_coupling_size_MHz": 24.1, "highest_NQR_line_MHz": 7.24}, "Ti": {"Vzz_1e21_V_per_m2": -4.72, "asymmetry": 0.21, "isotope": "49Ti", "quadrupole_coupling_size_MHz": 28.2, "highest_NQR_line_MHz": 6.02}, "Al": {"Vzz_1e21_V_per_m2": 2.3, "asymmetry": 0.09, "Vzz_axis": "along c", "isotope": "27Al", "quadrupole_coupling_size_MHz": 8.14, "highest_NQR_line_MHz": 2.44}}}, "structure": {"cell": {"a": 7.496, "c": 3.207}, "sites": [["Zr", "2a", 0, 0, 0], ["Ti", "4h", 0.1751, 0.6751, 0.5], ["Al", "4g", 0.3783, 0.8783, 0]], "relaxed_in": "r²SCAN", "starting_structure": "a calculated one from the Alexandria database"}, "ground_state": {"method": "r²SCAN", "program": "dft", "energy_above_hull_meV_per_atom": 60, "magnetic_order": "antiferromagnetic"}, "notes_on_the_results": {"notes": ["By Löwdin's projections, Al's p orbital along the axis of Vzz holds 0.78 electrons, and the two across it 0.91 each on average. These counts move charge from anions to cations, so they compare only between sites with like neighbours, and to about 0.03 electron. In our tests an imbalance of under 0.2 electron followed the gradient poorly.", "At Zr and Ti, a coarser mesh of k-points may change the gradient by up to a quarter, or by 0.04 × 10²¹ V/m² where it is small."]}, "run_times": {"this_property": ["r²SCAN single point with electric field gradients, 2 runs (20 atoms, spin-polarised): 21 s (250 k-points) and 36 s (504 k-points) on 16 vCPUs (AMD EPYC).", "r²SCAN single point (20 atoms, 250 k-points, spin-polarised): 33 s on 16 vCPUs (AMD EPYC).", "Together these used 24 vCPU-minutes."]}}